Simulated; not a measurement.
{"formula": "BaGdFe2O5", "space_group": "Pmma", "property": "a calculation that gave no result", "of": {"calculation": "a slab", "settings": {"faces": 3, "most_electrons": 3000, "hybrid_electrons": 1650, "states": true, "thickness": 12, "hybrid": true}, "face": "(1 0 1)", "cut": "1 of 2"}, "method": {"name": "a slab, for the crystal as relaxed in r²SCAN+U (U = 2.5 eV on Fe)", "program": "dft"}, "notes": ["The remaining notes are on the crystal's structure and ground state.", "In our tests on oxides, the gap in r²SCAN with a U missed measured ones by 0.5 eV on average, and was about as often too wide as too narrow.", "r²SCAN+U can choose the wrong magnetic order, or give one to a crystal that really has none."], "caution": "Some of these results are doubtful; see the notes after them.", "structure": {"cell": {"a": 8.117, "b": 3.861, "c": 7.597}, "sites": [["Ba", "2a", 0, 0, 0], ["Gd", "2c", 0, 0, 0.5], ["Fe", "2f", 0.25, 0.5, 0.2529], ["Fe", "2f", 0.25, 0.5, 0.7326], ["O", "2e", 0.25, 0, 0.3114], ["O", "2e", 0.25, 0, 0.6811], ["O", "2f", 0.25, 0.5, 0.0046], ["O", "4j", 0.0131, 0.5, 0.3087]], "relaxed_in": "r²SCAN+U (U = 2.5 eV on Fe)", "starting_structure": "a measured one from the Crystallography Open Database"}, "ground_state": {"method": "r²SCAN+U", "program": "dft", "energy_above_hull_meV_per_atom": 12, "magnetic_order": "antiferromagnetic"}, "notes_on_the_results": {"notes": ["Those differ slightly, which adds to the error of any difference between the runs, and can by itself fail a check.", "The slab of (1 0 1) gave no values. A run needed more time or memory than it was given.", "The remaining notes are on the crystal's structure and ground state.", "The lowest calculated mixture of competing phases rests on the fitted energy of Fe, with which that metal's compounds are usually off by 0.1 eV for each of its atoms, and seldom by over 0.3. Alloys and other metal-rich compounds of Fe are left out in r²SCAN+U, and one of them might lower the mixture."]}, "run_times": {"this_calculation": ["The learned potential PET-OMat, first guess at the structure, which DFT may not use (36 atoms): 8 s on 4 vCPUs (AMD EPYC).", "The learned potential PET-OMat, screening and relaxations of candidate slabs, 5 runs: from 9 s (at most 96 atoms) to 6.7 min (at most 200 atoms, 7 faces) on 16 vCPUs (AMD EPYC), summing to 17 min.", "r²SCAN+U single point (108 atoms, 9 k-points, spin-polarised, cell with vacuum): 28 min on 32 vCPUs (Intel Xeon).", "r²SCAN+U single point, 11 runs (spin-polarised): from 39 s (36 atoms, 36 k-points) to 28 min (108 atoms, 6 k-points, cell with vacuum) on 16 vCPUs, summing to 72 min.", "r²SCAN+U single point (108 atoms, 49 k-points, spin-polarised, cell with vacuum): 61 min on 32 vCPUs (Intel Xeon).", "r²SCAN+U single point, with its SCF unconverged, 2 runs (108 atoms, 6 k-points, spin-polarised, cell with vacuum): 74 min to 3.2 h each on 32 vCPUs (Intel Xeon).", "r²SCAN+U single point, out of memory, 2 runs (108 atoms, spin-polarised, cell with vacuum): 10 s (6 k-points) and 25 s (35 k-points) on 32 vCPUs (Intel Xeon).", "r²SCAN+U relaxation in a fixed cell, 2 runs (spin-polarised, cell with vacuum): 56 min (72 atoms, 6 k-points, 8 steps) and 4.1 h (108 atoms, 3 k-points, 15 steps) on 16 vCPUs (Intel Xeon).", "r²SCAN+U relaxation in a fixed cell, 3 runs (spin-polarised): from 3.6 min (36 atoms, 42 k-points, 7 steps) to 14 min (108 atoms, 6 k-points, cell with vacuum, 6 steps) on 16 vCPUs (Intel Xeon), summing to 22 min.", "r²SCAN+U relaxation in a fixed cell (180 atoms, 3 k-points, spin-polarised, cell with vacuum, 7 steps): 10 min on 32 vCPUs (Intel Xeon).", "r²SCAN+U single point with band energies, 3 runs (spin-polarised): from 44 s (36 atoms, 3×3×3 k-mesh, bands at 1 k-point) to 44 min (180 atoms, 6 k-points, bands at 17 k-points, cell with vacuum) on 16 vCPUs (Intel Xeon), summing to 55 min.", "HSE06 single point with band energies (36 atoms, 3×3×3 k-mesh, bands at 4 k-points, spin-polarised): 3.7 min on 32 vCPUs (Intel Xeon).", "HSE06 single point, with its SCF unconverged, 3 runs (spin-polarised, cell with vacuum): from 29 min (72 atoms, 4 k-points) to 75 min (108 atoms, 2 k-points) on 32 vCPUs (Intel Xeon), summing to 2.5 h.", "HSE06 single point (72 atoms, 4 k-points, spin-polarised, cell with vacuum): 2.5 h on 32 vCPUs (Intel Xeon).", "Together these used 484 vCPU-hours."]}}